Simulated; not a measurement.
{"formula": "Zr2Ti3Ru", "space_group": "R-3m", "property": "electric field gradients and quadrupole couplings", "method": {"name": "r²SCAN", "program": "dft", "known_error": "In our tests on 74 crystals, 83 quadrupole couplings of various elements lay typically 10% from the measured ones, and within 25% four times in five, though small ones can be far off."}, "notes": ["The gradients are for atoms at rest. Vzz is the tensor's principal value of largest size. A coupling is the size of eQVzz/h, for the isotope's tabulated quadrupole moment Q (Stone, IAEA, INDC(NDS)-0833, 2021)."], "caution": "Some of these results are doubtful; see the notes after them.", "structure": {"cell": {"a": 5.656, "c": 11.835}, "sites": [["Zr", "6c", 0, 0, 0.376], ["Ti", "9d", 0.5, 0, 0.5], ["Ru", "3a", 0, 0, 0]], "relaxed_in": "r²SCAN", "starting_structure": "a guess, made by putting other elements into another crystal's structure, and relaxing or resizing it with learned potentials"}, "values": {"sites": {"Zr": {"Vzz_1e21_V_per_m2": 10.8, "asymmetry": 0.0, "isotope": "91Zr", "quadrupole_coupling_size_MHz": 45.9, "highest_NQR_line_MHz": 13.8}, "Ti": {"Vzz_1e21_V_per_m2": 2.16, "asymmetry": 0.9, "Vzz_axis": "at 62° to its shortest bond (to Ru)", "isotope": "49Ti", "quadrupole_coupling_size_MHz": 12.9, "highest_NQR_line_MHz": 2.53}, "Ru": {"Vzz_1e21_V_per_m2": 15.3, "asymmetry": 0.0, "isotope": "101Ru", "quadrupole_coupling_size_MHz": 171, "highest_NQR_line_MHz": 51.2}}}, "ground_state": {"method": "r²SCAN", "program": "dft", "energy_above_hull_meV_per_atom": 0, "magnetic_order": "none"}, "notes_on_the_results": {"notes": ["At Zr and Ru, a coarser mesh of k-points may change the gradient by up to a quarter, or by 0.04 × 10²¹ V/m² where it is small.", "Where the asymmetry is near 1, Vzz's sign and axis say little."]}, "run_times": {"this_property": ["r²SCAN single point with electric field gradients (6 atoms, 16×16×16 k-mesh): 13 s on 16 vCPUs (AMD EPYC).", "r²SCAN single point with electric field gradients (6 atoms, 13×13×13 k-mesh): 23 s on 4 vCPUs (AMD EPYC).", "Together these used 5.0 vCPU-minutes."]}}